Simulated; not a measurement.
{"formula": "LiPbRhF6", "space_group": "P-31c", "property": "Bader charges", "method": {"name": "r²SCAN, with Bader's analysis of the density", "program": "our DFT code", "known_error": "In our tests on over 100 crystals, our DFT code's and VASP's mean charges of an element differed by 0.01 e in the median, and by about 0.3 e at most, in perchlorates, where our DFT code's match a calculation with all the electrons."}, "notes": ["A Bader charge is not an oxidation state: in a salt it's usually smaller, and in an alloy it also counts how the atoms share the space.", "Our own script averages the atoms' charges, and gives any maximum of the density on a bond between two like atoms of a non-metal or metalloid to those atoms.", "The values leave out spin–orbit coupling.", "The remaining notes are on the crystal's structure and ground state.", "In our tests on compounds of Rh, Ir, Pd, Pt or Au with oxygen or a halogen, the gap in r²SCAN was typically 30 to 50% narrower than HSE06's, which may itself be too wide."], "structure": {"cell": {"a": 5.24, "c": 10.681}, "sites": [["Li", "2c", "1/3", "2/3", 0.25], ["Pb", "2b", 0, 0, 0], ["Rh", "2d", "2/3", "1/3", 0.25], ["F", "12i", 0.0077, 0.3653, 0.6464]], "relaxed_in": "r²SCAN", "starting_structure": "a calculated one from the Alexandria database"}, "values": {"mean_charges_e": {"Li": 0.92, "Pb": 1.67, "Rh": 1.66, "F": -0.71}, "mean_basin_volumes_Å3": {"Li": 3.0, "Pb": 22.2, "Rh": 12.0, "F": 14.9}}, "ground_state": {"method": "r²SCAN", "program": "our DFT code", "energy_above_hull_meV_per_atom": 9, "magnetic_order": "none"}, "run_times": {"this_property": ["Our DFT code, r²SCAN single point with Bader charges (18 atoms, 196 k-points): 12 s on 4 vCPUs (AMD EPYC)."]}}